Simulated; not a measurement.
{"material": "Cmcm VB(010) on Fm-3m TbTe(100)", "family": "joints between two conductors", "design": {"substrate": "TbTe", "film": "VB", "fit": 1}, "method": "One abrupt interface between two stoichiometric slabs in vacuum, at 0 K, with the film strained to the substrate. Indices are on the axes of each space group's standard setting. Each crystal was relaxed beforehand in r²SCAN+rVV10 in VASP. The learned potential PET-MAD ranked its faces and endings, and with D3 chose the arrangement, and but for magnetic metals and some other magnets set the film's thinning and inner displacements and each slab's far face, which DFT holds as they are. r²SCAN+rVV10 in our DFT code (PAW, 480 eV, dipole correction) relaxed up to 6 Å on each side of the interface, and the same atoms of each slab alone, for up to three pairs of endings. The values are those of the pair with the highest work of separation less the cost of its two cuts, which is the potential's less what the bare slabs gain in DFT.", "check_against_measurements": {"summary": "The works were compared with published values for 30 pairs. The 6 pairs of solid elements, whose values rest on estimated surface energies, were 0.27 J/m² off (root mean square), but the 24 of a metal on a carbide, nitride or boride, mostly measured as liquid drops and then raised by 28% (the median by which the solid metals' calculated surface energies exceed their liquids' measured surface tensions), were 1.3 J/m² too high on average, and their differences hardly beat predicting none (1.15 against 1.26 J/m²). The work functions of 41 faces, nearly all of elements, were 0.31 eV off, and 0.11 eV too low on average. Works between other compounds, and the distance, are unchecked. About a fifth of the library was added after this comparison: most of its magnets, ordered alloys and semimetals, every crystal of over 24 atoms, and those with Pr, Nd or a noble gas.", "properties": {"work of separation": {"bar": "missed, with an error in a change of 1.18 J/m², against a bar of 0.45 and 1.44 for predicting no change", "least_change_taken_as_resolved": "1.45 J/m²"}, "contact potential": {"bar": "missed, with an error in a change of 0.41 eV, against a bar of 0.30 and 0.82 for predicting no change", "least_change_taken_as_resolved": "0.45 eV"}}}, "known_limit": "Where our DFT code holds a lanthanide's 4f shell in the core, it uses pslibrary's PAW files with an added f projector. That projector was set by agreement with VASP, so a repeat in VASP isn't wholly independent.", "warnings": ["The 4f electrons of Tb are held in the core, as for a trivalent atom, by pslibrary's PAW files with an added f projector that was set by agreement with VASP.", "Nothing tests how far the two crystals would react in time, or whether this interface could be grown. Other faces, endings or oxygen contents can give very different values."], "substrate": {"formula": "TbTe", "space_group": "Fm-3m", "lattice_lengths_A": [6.145, 6.145, 6.145], "face": "(100)", "cells_in_the_ending": 1, "outer_planes_before_relaxing": "TbTe, TbTe at 3.1 Å", "on_the_relaxed_bare_face": "each element's outermost atom lies at a depth of 0.0 Å for Te and 0.7 Å for Tb", "bare_work_function_eV": 3.34}, "film": {"formula": "VB", "space_group": "Cmcm", "lattice_lengths_A": [3.031, 7.999, 2.955], "face": "(010)", "cells_in_the_ending": 1, "outer_planes_before_relaxing": "V, B at 0.7 Å, B at 1.7 Å, V at 2.4 Å", "on_the_relaxed_bare_face": "each element's outermost atom lies at a depth of 0.0 Å for V and 0.6 Å for B", "note": "The lattice lengths are the unstrained crystal's, and the bare levels the strained film's.", "bare_work_function_eV": 3.71}, "fit": "2 cells of VB(010) on 1 of TbTe(100), with [10-1] along [011], in 18.9 Å² and 32 atoms; the film is strained by +4.0% and +1.4% in the plane and −0.6% along its normal", "values": {"work_of_separation_J_per_m2": 2.77, "shortest_distance_across_A": 2.66, "contact_potential_eV": 0.37}, "standard_errors": {}, "definitions": {"work_of_separation_J_per_m2": "The energy to part the interface into two relaxed slabs, with the film still strained.", "shortest_distance_across_A": "The shortest distance between an atom of the substrate and one of the film.", "contact_potential_eV": "The film's work function less the substrate's, on the bare faces that join."}, "search": ["the learned potential PET-MAD, with D3's dispersion, relaxed 32 placings of 2 pairs of endings, and has a work of separation of 2.53 J/m² for this one", "TbTe ends, before relaxing and in one cell of its face, in TbTe, TbTe at 3.1 Å", "VB ends, before relaxing and in one cell of its face, in V, B at 0.7 Å, B at 1.7 Å, V at 2.4 Å", "the potential has no spin, and was given Y in place of Tb"], "other_endings": ["in the same DFT with VB ending in B, V at 0.7 Å, V at 2.3 Å, B at 3.0 Å, which ranks 1.18 J/m² behind: contact potential +2.04 eV and work of separation 1.94 J/m², with a bare work function of 5.38 eV for VB and V–Tb nearest across (its joined cell's furthest atom, of Tb, moved 0.90 Å; less sure, for a slab that may have changed form)"], "bonding": "shortest distance across 2.66 Å (B–Te, the film's atom first); contacts within 1.17 times their covalent radii and 0.7 Å of both atoms' shortest: B–Tb 5.3 per nm² at 2.82 Å, V–Te 21.2 per nm² at 2.86–2.87 Å, V–Tb 21.2 per nm² at 3.09 Å", "structure": {"cell_A": [[4.345, 0.0, 0.0], [0.0, 4.345, 0.0], [0.0, 0.0, 35.84]], "symbols": "Tb Te Tb Te Tb Te Tb Te V B B V V B B V V B B V V B B V V B B V V B B V", "substrate_atoms": 8, "positions_from_the_learned_potential_A": [[2.19, 2.13, 7.67], [0.02, 4.3, 7.04], [0.02, 4.3, 10.15], [2.19, 2.13, 10.61], [2.21, 2.16, 13.74], [0.03, 4.33, 13.35], [0.06, 4.33, 16.44], [2.23, 2.16, 16.82], [3.33, 1.08, 28.8], [1.16, 1.07, 28.28], [0.07, 4.33, 27.26], [2.24, 4.33, 26.61], [0.07, 4.34, 24.95], [0.07, 2.16, 24.31], [3.33, 1.08, 23.3], [1.16, 1.08, 22.65], [3.33, 1.07, 21.0], [1.15, 1.06, 20.33], [0.07, 4.33, 19.28], [2.24, 4.33, 18.7], [1.16, 3.25, 28.8], [3.33, 3.25, 28.28], [2.24, 2.16, 27.26], [0.07, 2.16, 26.61], [2.24, 2.16, 24.95], [2.24, 4.34, 24.31], [1.16, 3.25, 23.3], [3.33, 3.25, 22.65], [1.15, 3.25, 21.0], [3.34, 3.26, 20.33], [2.24, 2.16, 19.46], [0.07, 2.16, 18.7]], "relaxed_positions_A": [[2.19, 2.13, 7.67], [0.02, 4.3, 7.04], [0.02, 4.3, 10.15], [2.19, 2.13, 10.61], [2.2, 2.14, 13.69], [0.03, 4.31, 13.37], [0.06, 4.33, 16.47], [2.23, 2.16, 16.79], [3.33, 1.07, 28.8], [1.16, 1.07, 28.28], [0.07, 4.33, 27.26], [2.24, 4.33, 26.61], [0.07, 4.33, 24.95], [0.07, 2.16, 24.31], [3.33, 1.08, 23.3], [1.15, 1.07, 22.64], [3.34, 1.06, 20.99], [1.15, 1.07, 20.31], [0.07, 4.33, 19.29], [2.24, 4.33, 18.67], [1.16, 3.25, 28.8], [3.33, 3.24, 28.28], [2.24, 2.16, 27.26], [0.07, 2.16, 26.61], [2.24, 2.16, 24.95], [2.24, 4.34, 24.31], [1.16, 3.25, 23.3], [3.33, 3.25, 22.64], [1.14, 3.26, 20.99], [3.33, 3.25, 20.31], [2.24, 2.16, 19.45], [0.07, 2.16, 18.67]], "largest_force_eV_per_A": 0.023}, "run_times": ["structure search with the learned potential PET-MAD and D3 (32 atoms): 87 s on 16 vCPUs (AMD EPYC).", "r²SCAN+rVV10 relaxation of a slab in our DFT code, 4 runs (8 to 32 atoms): 18 to 97 s each on 16 vCPUs (Intel Xeon).", "r²SCAN+rVV10 single point of a slab in our DFT code, 4 runs (8 to 32 atoms): 13 to 127 s each on 16 vCPUs (Intel Xeon).", "r²SCAN+rVV10 relaxation of a slab in our DFT code (24 atoms): 88 s on 16 vCPUs (Intel Xeon).", "r²SCAN+rVV10 single point of a slab in our DFT code (24 atoms): 47 s on 16 vCPUs (Intel Xeon)."]}